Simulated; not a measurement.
{"formula": "HgVCl3", "space_group": "P-1", "property": "orbital make-up of the electronic states", "method": {"name": "r²SCAN+U+rVV10 (U = 1 eV on V), with Löwdin's projections of the states", "program": "our DFT code", "known_error": "In our tests on eleven compounds of Cr to Ni, VASP's U, which acts on other orbitals than our DFT code's, gave the d states 1 to 9 points more of the valence edge, in one made the lowest empty state another band's, and moved the d states' centre up by up to 0.4 eV and the anion's p down by up to 0.6 in the five where those were compared, while another choice of orbitals often changes a share by 10 to 60% of itself."}, "notes": ["Our DFT code projects the states on free atoms' orbitals, made orthogonal by Löwdin's method, and our own script averages over energy, so counts and shares are approximate.", "A shell's centre is the mean energy of the middle 80% of its filled states, over all its element's atoms, and its marks are the means around their 10% and 90% points. Its count includes its share of the bonds, so a formally empty shell has one too.", "Energies are from the Fermi level, and states are counted down to −17 eV. A shell may have gaps between its marks, so its centre is a mean and needn't be a level. Weight in a distant band can pull a mark far out, and the centre too.", "The U lowers the filled states of the shell that it acts on and raises the empty ones, so these figures depend on its size.", "Densities of states are of both spins, and are converged to about 5%, except beside narrow peaks and in dips. Those at the Fermi level are averaged over about 0.1 eV, so beside a steep edge they take in its tail.", "The rest of the states lies in shells that aren't named, such as most elements' outer s, or in no orbital, as between the atoms. Most metals' empty p shells aren't projected on, so their neighbours' counts and shares take in part of that weight.", "These states are calculated without spin–orbit coupling, which would split Hg 5d.", "The remaining notes are on the crystal's structure and ground state.", "r²SCAN+U+rVV10 can choose the wrong magnetic order, or give one to a crystal that really has none.", "With a U, an order of the d orbitals can distort a crystal far more than it really does."], "caution": "The crystal's structure or ground state is in some doubt; see the notes after the results.", "structure": {"cell": {"a": 5.76, "b": 6.039, "c": 8.765, "alpha": 80.81, "beta": 75.48, "gamma": 62.71}, "sites": [["Hg", "2i", 0.2479, 0.0002, 0.0002], ["V", "2i", 0.3382, 0.3341, 0.4994], ["Cl", "2i", 0.0587, 0.663, 0.3348], ["Cl", "2i", 0.2925, 0.6272, 0.6759], ["Cl", "2i", 0.3797, 0.0178, 0.3496]], "relaxed_in": "r²SCAN+U+rVV10 (U = 1 eV on V)", "starting_structure": "a calculated one from the Alexandria database"}, "values": {"filled_shells": {"Hg 5d": {"electrons_per_atom": 10.0, "centre_eV": -6.12, "lower_mark_eV": -6.9, "upper_mark_eV": -5.5}, "V 3d": {"electrons_per_atom": 3.5, "centre_eV": -2.24, "lower_mark_eV": -5.7, "upper_mark_eV": -0.4}, "Cl 3p": {"electrons_per_atom": 5.5, "centre_eV": -3.66, "lower_mark_eV": -5.2, "upper_mark_eV": -2.1}}, "states_at_the_fermi_level_per_eV_per_atom": 0.4, "mean_states_per_eV_per_atom_in_ranges_from_the_fermi_level": {"−1.5 to 0 eV": 0.36, "−0.3 to 0 eV": 0.25, "0 to 0.3 eV": 0.18, "0 to 1.5 eV": 0.13}, "shares_at_the_fermi_level_percent": {"V 3d": 68, "Cl 3p": 17, "the rest": 14}, "states_at_the_fermi_level_per_eV_per_atom_of_its_element": {"Hg 5d": 0.007, "V 3d": 1.37, "Cl 3p": 0.11}}, "ground_state": {"method": "r²SCAN+U+rVV10", "program": "our DFT code", "energy_above_hull_meV_per_atom": 89, "magnetic_order": "ferromagnetic", "kind_of_order_is_decided_in_this_method": false}, "notes_on_the_results": {"notes": ["Within 1.5 eV of the Fermi level the density of states, per eV and atom and averaged over about 0.1 eV, is highest (0.91) at −0.90 eV. It stays above half of that from −1.08 to −0.58 eV. Within 1.5 eV of the Fermi level it is lowest (0.000) at the upper end of that range.", "The remaining notes are on the crystal's structure and ground state.", "The crystal's relaxation moved far from the starting structure.", "The crystal's relaxation began in space group R-3 with 10 atoms in the primitive cell, and didn't keep that symmetry.", "The magnetic order is undecided, since the lowest states are too close to rank with confidence.", "The electrons with a U may settle in several states, and this is the lowest that a search found in this cell.", "The crystal comes out as a metal with its U, which suits insulators: a U favours moments, and an order of charges or orbitals that would open a gap can be missed."]}, "run_times": {"this_property": ["Our DFT code, r²SCAN+U+rVV10 single point with density of states (10 atoms, 245 k-points, 1,248-point k-mesh for the density of states, spin-polarised): 4.5 min on 16 vCPUs (Intel Xeon)."]}}